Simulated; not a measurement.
{"formula": "Y2Sc4Ga3C3", "space_group": "C2/c", "property": "relaxed structure and formation energy", "method": {"name": "r²SCAN", "program": "dft", "known_error": "On alloys and other crystals with few anions or none in our tests, it missed measured formation enthalpies by 0.05 eV per atom and volumes by 1.5% on average. Its competing phases and elements may have used any of our builds. Put on one zero, their energies agreed within 0.13 meV per atom in nine of ten, but about one magnetic run in fifty ended in another state."}, "notes": ["The hull is built from a list of measured and predicted phases of these elements, in the same method. Most of those were relaxed by a learned potential and then loosely by DFT, which in a few left the potential's cell as it was.", "In our tests the cohesive energies of 22 transition metals missed by 0.4 eV per atom on average, and a compound carries its elements' errors in proportion.", "The states at the Fermi level are averaged over about 0.1 eV.", "A label such as Sc1 counts that element's sites, in the structure's order.", "Our list of phases has no other structure of this formula, so none was compared."], "caution": "Some of these results are doubtful; see the notes after them.", "values": {"formation_energy_eV_per_atom": -0.635, "energy_above_hull_meV_per_atom": 75, "cohesive_energy_eV_per_atom": 5.28, "band_gap_eV": 0.0, "states_at_fermi_level_per_eV_per_atom": 0.48, "unenhanced_sommerfeld_coefficient_mJ_per_K2_per_mol_of_atoms": 1.12, "density_g_per_cm3": 4.65, "volume_Å3_per_atom": 17.92, "magnetic_order": "ferromagnetic", "kind_of_order_is_decided_in_this_method": false, "net_moment_μB_per_formula_unit": 1.07, "dimensions_of_bonding": 3, "is_polar": false, "nearest_neighbours_Å": {"Sc–C": 2.25, "Y–C": 2.49, "Ga–Ga": 2.9}, "neighbours": {"Y": "3 C at 2.49 Å, 8 Sc at 3.31 to 3.41 Å, 6 Ga at 3.48 to 3.73 Å and 1 Y at 3.62 Å", "Sc1 and Sc2": "3 C at 2.25 to 2.27 Å, 3 Ga at 2.99 to 3.01 Å, 5 Sc at 3.04 to 3.40 Å and 4 Y at 3.31 to 3.41 Å", "Ga1 and Ga2": "4 Ga at 2.90 to 2.95 Å, 4 Sc at 2.99 to 3.01 Å and 4 Y at 3.48 to 3.73 Å", "C1 and C2": "4 Sc at 2.25 to 2.27 Å and 2 Y at 2.49 Å [CSc₄Y₂ octahedron, angles 84 to 97°]"}, "lowest_mixture_of_other_formulas": [{"formula": "Sc3GaC", "space_group": "Pm-3m", "share_of_atoms": 0.556, "formation_energy_eV_per_atom": -0.786, "structure_is_from": "the Materials Project"}, {"formula": "Y4C7", "space_group": "P2_1/c", "share_of_atoms": 0.218, "formation_energy_eV_per_atom": -0.451, "structure_is_from": "the Materials Project"}, {"formula": "YGa2", "space_group": "P6/mmm", "share_of_atoms": 0.155, "formation_energy_eV_per_atom": -0.773, "structure_is_from": "the Materials Project"}, {"formula": "YGa", "space_group": "Cmcm", "share_of_atoms": 0.071, "formation_energy_eV_per_atom": -0.764, "structure_is_from": "the Materials Project"}], "energy_above_that_mixture_meV_per_atom": 75}, "structure": {"cell": {"a": 10.118, "b": 5.837, "c": 14.959, "beta": 103.16}, "sites": [["Y", "8f", 0.0468, 0.0822, 0.8947], ["Sc", "8f", 0.1101, 0.4128, 0.0796], ["Sc", "8f", 0.2255, 0.4179, 0.4204], ["Ga", "4e", 0, 0.4295, 0.25], ["Ga", "8f", 0.2389, 0.1546, 0.25], ["C", "4c", 0.25, 0.25, 0], ["C", "8f", 0.0844, 0.2535, 0.4999]], "relaxed_in": "r²SCAN", "before_relaxation": {"source": "a calculated one from the Open Quantum Materials Database", "space_group": "C2/c", "cell": {"a": 10.136, "b": 5.849, "c": 14.945, "beta": 103.23}, "sites": [["Y", "8f", 0.0462, 0.0827, 0.8936], ["Sc", "8f", 0.1101, 0.4127, 0.0796], ["Sc", "8f", 0.2252, 0.4179, 0.4204], ["Ga", "4e", 0, 0.4277, 0.25], ["Ga", "8f", 0.2431, 0.1574, 0.2504], ["C", "4c", 0.25, 0.25, 0], ["C", "8f", 0.0843, 0.2533, 0.4998]]}}, "notes_on_the_results": {"notes": ["DFT reaches this structure both by itself and after a learned potential has taken the relaxation's first steps. No distortion of lower symmetry was looked for, except any that an order of spins or orbitals brings, so the crystal may be unstable against one.", "Through its 3 C, Y shares edges with 1 Y and 2 Sc, and corners with 1 Y (Y–C–Y 180°) and 8 Sc. Through its 3 C, each Sc shares edges with 1 Y and 2 Sc, and corners with 4 Y and 5 Sc (Sc–C–Sc 95 to 180°). That count leaves out Ga.", "The formation energy is relative to hcp Y (ferromagnetic in r²SCAN, unlike the real metal; the moments lower that metal by about 40 meV per Y atom), hcp Sc (ferromagnetic in r²SCAN, unlike the real metal; the moments lower that metal by about 40 meV per Sc atom), α-Ga and graphite.", "The magnetic order is undecided, since a rougher run with opposed spins, which are slight within the atomic spheres, ended near or below parallel spins and wasn't followed up. DFT often gives a metal weak moments that the real one lacks, so this one's may not be real."]}, "run_times": {"relaxation_and_ground_state": ["The learned potential PET-MAD, first guess at the structure, which DFT may not use (24 atoms): 15 s on 4 vCPUs (AMD EPYC).", "r²SCAN single point, 2 runs (24 atoms, 24 k-points, spin-polarised): 40 to 43 s each on 4 vCPUs (Intel Xeon).", "r²SCAN single point, 13 runs: from 14 s (24 atoms, 120 k-points, spin-polarised, light settings) to 2.9 min (48 atoms, 60 k-points, spin-polarised, light settings) on 16 vCPUs, summing to 12 min.", "r²SCAN relaxation, 6 runs (24 atoms): from 11 s (36 k-points, spin-polarised, 4 steps) to 2.8 min (225 k-points, spin-polarised, 4 steps) on 16 vCPUs, summing to 8.2 min.", "r²SCAN single point with band energies (24 atoms, 225 k-points, bands at 164 k-points, spin-polarised): 56 s on 16 vCPUs (AMD EPYC).", "Together these used 5.8 vCPU-hours."]}}